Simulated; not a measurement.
{"formula": "Pd3PtZn6", "space_group": "P2_1/m", "property": "plasma frequency and Fermi velocity", "method": {"name": "r²SCAN", "program": "The DFT code and BoltzTraP2 26.3.1", "known_error": "In our tests on 28 metals, its plasma frequencies missed the measured ones by 13% in the median and were mostly too high, most of all in the magnets Fe and FeSn, at 1.7 and 2.6 times the measured."}, "notes": ["BoltzTraP2 interpolated the bands from 4090 irreducible k-points. The sums over the Fermi surface are at 300 K, without spin–orbit coupling. The plasma frequency is Drude's, unscreened. All electrons are taken to have one mean free path λ, which isn't calculated. Correlations that make electrons heavier are left out."], "structure": {"cell": {"a": 7.183, "b": 4.426, "c": 9.506, "beta": 111.41}, "sites": [["Pd", "2e", 0.0828, 0.25, 0.2149], ["Pd", "2e", 0.296, 0.25, 0.0152], ["Pd", "2e", 0.6646, 0.25, 0.6246], ["Pt", "2e", 0.875, 0.25, 0.4199], ["Zn", "2e", 0.0708, 0.25, 0.7157], ["Zn", "2e", 0.2726, 0.25, 0.5136], ["Zn", "2e", 0.4842, 0.25, 0.322], ["Zn", "2e", 0.4996, 0.25, 0.8315], ["Zn", "2e", 0.6943, 0.25, 0.1313], ["Zn", "2e", 0.8917, 0.25, 0.9233]], "relaxed_in": "r²SCAN", "starting_structure": "a calculated one from the Alexandria database"}, "values": {"plasma_frequency_eV": 5.83, "rms_fermi_velocity_1e5_m_per_s": 8.09, "resistivity_times_mean_free_path_1e-16_ohm_m2": 12.5, "lowest_plasma_frequency_eV": 4.05, "highest_plasma_frequency_eV": 7.37, "resistivity_times_mean_free_path_along_best_axis_1e-16_ohm_m2": 8.1, "resistivity_times_mean_free_path_along_worst_axis_1e-16_ohm_m2": 24.2}, "ground_state": {"method": "r²SCAN", "program": "dft", "energy_above_hull_meV_per_atom": 48, "magnetic_order": "none"}, "notes_on_the_results": {"notes": ["The plasma frequency is 7.37 eV along b, 5.60 at 7° from [101] and 4.05 at 10° from [10−1], with a root mean square of 5.83. On their own k-mesh, these sums have 0.28 states per eV and atom at the Fermi level.", "The resistivity times λ is 8.10 × 10⁻¹⁶ Ω m² along b, 13.4 at 8° from [101] and 24.2 at 9° from [10−1], with a harmonic mean of 12.5."]}, "run_times": {"this_property": ["r²SCAN single point with band energies, 15 runs (20 atoms, 168 k-points): from 20 s (bands at 80 k-points) to 94 s (bands at 682 k-points) on 16 vCPUs, summing to 13 min.", "BoltzTraP2, band interpolation and Boltzmann transport, 4 runs (20 atoms, 11 bands): from 10 s (198 irreducible k-points) to 17 s (1,492 irreducible k-points) on 4 vCPUs (AMD EPYC), summing to 51 s.", "BoltzTraP2, band interpolation and Boltzmann transport (20 atoms, 11 bands, 4,090 irreducible k-points): 44 s on 32 vCPUs (Intel Xeon).", "Together these used 4.0 vCPU-hours."]}}